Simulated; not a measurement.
{"formula": "NiFe2O4", "space_group": "Imma", "property": "relaxed structure and ground state", "method": {"name": "PBEsol", "program": "VASP 6.6.1", "in_general": "The crystal is relaxed with density functional theory in VASP, a plane-wave PAW code, using PBEsol, a GGA functional, with spin. DFT starts from a learned potential's guess (PET-MAD or PET-OMat) where that lies near the starting structure, and from the starting structure too where the guess goes far. A few collinear magnetic orders are tried wherever a moment survives, and the relaxation keeps the starting symmetry unless such an order lowers it. All this is at 0 K, for perfectly ordered crystals, without zero-point energy, spin–orbit coupling, a Hubbard U or long-range dispersion forces. VASP gives the energies, forces and stresses, and our own optimiser moves the atoms and the cell, with the stress corrected for the finite cutoff.", "caveats": ["The ground state's runs didn't search the filling of the open d or f shell, so a state of lower energy, perhaps with a gap, may have been missed.", "The real crystal is a cubic inverse spinel, with Ni and Fe mixed on the octahedral sites. This is an ordered model of it, in Imma, whose a and b axes lie at 45° to the cube's."]}, "structure": {"cell": {"a": 5.782, "b": 5.856, "c": 8.16}, "sites": [["Ni", "4a", 0, 0, 0], ["Fe", "4c", 0.25, 0.25, 0.25], ["Fe", "4e", 0, 0.25, 0.6248], ["O", "8h", 0, 0.0105, 0.2479], ["O", "8i", 0.2392, 0.25, 0.0071]], "relaxed_in": "PBEsol", "starting_structure": "a calculated one from the Materials Project", "before_relaxation": {"space_group": "Imma", "cell": {"a": 5.878, "b": 5.881, "c": 8.26}, "sites": [["Ni", "4a", 0, 0, 0], ["Fe", "4c", 0.25, 0.25, 0.25], ["Fe", "4e", 0, 0.25, 0.6225], ["O", "8h", 0, 0.0135, 0.2477], ["O", "8i", 0.2404, 0.25, 0.0084]]}}, "values": {"volume_Å3_per_atom": 9.87, "density_g_per_cm3": 5.63, "formation_energy_eV_per_atom": -1.169, "band_gap_eV": 0.0, "magnetic_order": "ferrimagnetic", "net_spin_moment_μB_per_formula_unit": 1.91, "largest_atomic_spin_moment_μB": 3.4}, "notes_on_the_results": {"notes": ["Relaxed NiFe₂O₄: space group Imma, 14 atoms in the primitive cell, 9.87 Å³ per atom, 5.63 g/cm³", "Neighbours: Ni has 6 O (4 at 2.01 and 2 at 2.02 Å) [NiO₆ octahedron, angles 87 to 93°]. Fe1 has 6 O (2 at 1.98 and 4 at 2.01 Å) [FeO₆ octahedron]. Fe2 has 4 O at 1.85 Å [FeO₄ tetrahedron]. O1 has 3 Fe (1 at 1.85 and 2 at 2.01 Å) and 1 Ni at 2.02 Å. O2 has 2 Fe at 1.85 and 1.98 Å and 2 Ni at 2.01 Å. The shortest Fe–Fe distance is 2.89 Å, Ni–Fe 2.90 Å and Ni–Ni 2.93 Å.", "Formation energy: −1.169 eV per atom, from ferromagnetic fcc Ni (space group Fm-3m), hcp Fe (space group P6_3/mmc, antiferromagnetic in PBEsol, unlike the real metal; PBEsol puts this form 36 meV per atom lower than bcc Fe) and O₂ molecules.", "Magnetism: ferrimagnetic, with a net moment of 1.91 μB per formula unit (μ₀M = 0.323 T). Spins are parallel out to 2.93 Å, and opposed in all of the Fe1–Fe2 pairs at 3.38 Å and in all of the Fe2–Ni pairs at 3.40 Å. The moments within atomic spheres, whose radii are about 0.4 of each atom's shortest bond and so grow with it, are Ni 1.33, Fe1 3.40, Fe2 −3.03, O1 0.10, O2 0.07 μB.", "This is the lowest state found from 30 collinear starts. On one structure close to the final one, rougher runs with fewer k-points give the states these energies in meV per Ni or Fe atom, by the share of pairs that are opposed: this order (none of Fe1–Fe1 at 2.89 Å, none of Fe1–Ni at 2.90 Å and all of Fe1–Fe2 at 3.38 Å), −184; none of Fe1–Fe1 at 2.89 Å, all of Fe1–Ni at 2.90 Å and all of Fe1–Fe2 at 3.38 Å, −29; Fe opposed to Ni (none of Fe1–Fe1 at 2.89 Å, all of Fe1–Ni at 2.90 Å and none of Fe1–Fe2 at 3.38 Å) (1.4 to 3.0 μB on Fe), 0; all of Fe1–Fe1 at 2.89 Å, half of Fe1–Ni at 2.90 Å and half of Fe1–Fe2 at 3.38 Å, +24. With each relaxed and with the full k-points, this state lies 65 meV per Ni or Fe atom below the state that parallel spins led to. Some spins of a parallel start turned over by themselves, so there is no relaxed parallel state to compare with. The list leaves out further states, from +56 up.", "Band gap (PBEsol): none, as the valence and conduction bands overlap, by at least 0.39 eV. The density of states at the Fermi level, averaged over about 0.1 eV, is 0.14 per eV per atom. Its spin polarisation is 11%, in favour of the majority spin. It isn't a half-metal: the majority spin has a gap of 0.52 eV, but the Fermi level lies 0.19 eV below it."]}, "run_times": {"this_calculation": ["VASP, PBEsol single point, 31 runs (14 atoms): from 84 s (5×5×5 k-mesh, light settings) to 76 min (128 k-points, spin-polarised, light settings) on 16 vCPUs, summing to 4.2 h.", "VASP, PBEsol single point, 5 runs (28 atoms, 64 k-points, spin-polarised, light settings): 4.1 to 25 min each on 32 vCPUs, summing to 56 min.", "The learned potential PET-OMat, finite-difference Hessian to precondition DFT's relaxation, 10 runs (14 atoms): 9 to 13 s each on 4 vCPUs, summing to 1.9 min.", "VASP, PBEsol relaxation, 10 runs (14 atoms, spin-polarised): from 12 min (144 k-points, 4 steps) to 78 min (5×5×5 k-mesh, 19 steps) on 16 vCPUs, summing to 6.4 h.", "VASP, PBEsol single point with band energies (14 atoms, 7×7×7 k-mesh, bands at 593 k-points, spin-polarised): 40 min on 16 vCPUs (Intel Xeon).", "Together these used 211 vCPU-hours."]}}